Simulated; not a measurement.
{"formula": "Tl2NpBr8", "space_group": "C2/m", "property": "band gap", "method": {"name": "HSE06, without phonons or spin–orbit coupling", "program": "dft", "known_error": "In our tests HSE06 left no gap in two magnets that are measured to have one of about 1 eV or more."}, "notes": ["The calculation keeps the crystal's symmetry, so it could miss a gap that needs orbitals or charges to order, or atoms to pair.", "The remaining notes are on the crystal's structure and ground state.", "A partly filled 5f shell has several states in r²SCAN, and a calculation can end in one that is up to 0.1 eV per atom above the lowest, with another gap and another ranking of the magnetic orders.", "The ground state's moments on neptunium are the spins alone, without the orbital moments that spin–orbit coupling brings. The real moments on neptunium, and their order, may be quite different, or they may vanish.", "r²SCAN+rVV10 can give a metal moments that are too large, or that the real one lacks, and can choose the wrong order."], "caution": "The crystal's structure or ground state is in some doubt; see the notes after the results.", "structure": {"cell": {"a": 12.998, "b": 9.753, "c": 5.973, "beta": 93.56}, "sites": [["Tl", "4i", 0.3888, 0, 0.211], ["Np", "2a", 0, 0, 0], ["Br", "4i", 0.1675, 0, 0.3008], ["Br", "4i", 0.3828, 0, 0.7217], ["Br", "8j", 0.1032, 0.1963, 0.7674]], "relaxed_in": "r²SCAN+rVV10", "starting_structure": "a calculated one from the Alexandria database"}, "values": {"band_gap_eV": 0.0}, "ground_state": {"method": "r²SCAN+rVV10", "program": "dft", "energy_above_hull_meV_per_atom": 105, "band_gap_eV": 0.0, "band_gap_with_spin_orbit_eV": 0.0, "magnetic_order": "antiferromagnetic"}, "notes_on_the_results": {"notes": ["The remaining notes are on the crystal's structure and ground state.", "r²SCAN puts the filled 5f levels of neptunium too high and the empty ones too low, which can close a gap. Such salts are usually insulators, so the real crystal may well have a gap."]}, "run_times": {"this_property": ["HSE06 single point with band energies, 2 runs (22 atoms, 12 k-points, bands at 12 k-points, spin-polarised): 24 to 37 min each on 32 vCPUs (Intel Xeon).", "PBEsol+U single point, 3 runs (22 atoms, 4 k-points, spin-polarised): 28 s to 3.7 min each on 4 vCPUs (Intel Xeon), summing to 5.1 min.", "PBEsol+U search for the lowest filling of the orbitals (22 atoms, 4 k-points, spin-polarised, light settings): 3.5 min on 4 vCPUs (Intel Xeon).", "Together these used 33 vCPU-hours."]}}